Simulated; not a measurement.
{"formula": "K2TeOF4", "space_group": "Cmcm", "property": "phonon spectrum", "method": {"name": "harmonic phonons by finite displacements in r²SCAN", "program": "Our DFT code for the forces and phonopy 4.13 for the interpolation, with our own scripts for the force constants and sums", "known_error": "In our tests of r²SCAN, 11 of 136 crystals with a measured structure had an imaginary mode, and in 7 crystals whose lowest mode was at 20i to 73i cm⁻¹, VASP's lay within 9 cm⁻¹ of it."}, "notes": ["The force constants are from frozen waves at 6 distinct wavevectors, on a superlattice that is at least 12 Å across.", "The LO–TO splitting is from Born charges and ε∞ found by perturbation theory in our DFT code with r²SCAN.", "The optical frequencies at Γ are without the shift of the longitudinal modes.", "The zone's boundary is listed only where a wave doubles the cell.", "The dispersion's lines are in the reciprocal axes of the conventional cell, and run from Γ up to the wave that doubles the primitive cell. A point with * is interpolated, which is least sure for the lowest branches, and can make a real mode imaginary. At ζ = 0 the longitudinal modes have their shift for that direction.", "A negative frequency is an imaginary one.", "Wavevectors q are in the reciprocal axes of the conventional cell. After ≡ comes the shortest equivalent one.", "The values leave out spin–orbit coupling.", "The remaining notes are on the crystal's structure and ground state.", "The gap of a halide in r²SCAN is typically 25 to 35% too narrow, by our tests."], "caution": "Some of these results are doubtful; see the notes after them.", "structure": {"cell": {"a": 6.257, "b": 13.48, "c": 6.638}, "sites": [["K", "4c", 0, 0.0616, 0.25], ["K", "4c", 0, 0.7463, 0.25], ["Te", "4c", 0, 0.3943, 0.25], ["O", "4c", 0, 0.2612, 0.25], ["F", "16h", 0.2401, 0.3892, 0.0346]], "relaxed_in": "r²SCAN", "starting_structure": "a calculated one from the Materials Project"}, "values": {"has_imaginary_modes": true, "most_imaginary_frequency_cm-1": -73, "most_imaginary_at": "q = (1, 0, 0) ≡ (0, 1, 0)", "highest_frequency_cm-1": 878, "optical_frequencies_at_gamma_cm-1": [-57, -56, -54, -28, 8, 43, 43, 60, 74, 83, 90, 90, 100, 100, 101, 104, 109, 111, 124, 129, 129, 153, 161, 167, 172, 180, 183, 193, 202, 232, 276, 311, 324, 332, 337, 363, 370, 379, 398, 400, 403, 454, 478, 856, 857], "highest_longitudinal_frequency_at_gamma_cm-1": 878, "frequencies_at_zone_boundary_cm-1": {"q = (1, 0, 0) ≡ (0, 1, 0)": [-73, -58, -56, -17, 21, 35, 39, 40, 56, 58, 68, 74, 74, 76, 89, 98, 101, 103, 111, 114, 118, 125, 125, 148, 155, 157, 166, 169, 181, 184, 191, 206, 272, 274, 314, 320, 328, 341, 360, 378, 383, 392, 399, 402, 456, 475, 857, 877], "q = (1/2, 1/2, 0)": [-60, -39, -19, -14, 39, 45, 56, 60, 64, 70, 73, 74, 77, 83, 84, 89, 95, 105, 109, 110, 118, 124, 127, 138, 142, 152, 160, 167, 175, 180, 184, 207, 243, 261, 320, 322, 341, 343, 357, 378, 400, 409, 413, 448, 463, 478, 857, 860], "q = (0, 0, 1/2)": [-50, -50, 13, 13, 48, 48, 55, 55, 58, 58, 61, 61, 86, 86, 98, 98, 103, 103, 111, 111, 120, 120, 124, 124, 142, 142, 158, 158, 190, 190, 195, 195, 252, 252, 330, 330, 331, 331, 365, 365, 404, 404, 432, 432, 485, 485, 856, 856], "q = (1, 0, 1/2) ≡ (0, 1, 1/2)": [-49, -49, 16, 16, 48, 48, 54, 54, 58, 58, 66, 66, 84, 84, 94, 94, 96, 96, 120, 120, 128, 128, 131, 131, 143, 143, 157, 157, 188, 188, 191, 191, 252, 252, 330, 330, 331, 331, 365, 365, 404, 404, 426, 426, 460, 460, 861, 861], "q = (1/2, 1/2, 1/2)": [-43, -43, 24, 24, 43, 43, 59, 59, 63, 63, 69, 69, 76, 76, 86, 86, 89, 89, 111, 111, 120, 120, 125, 125, 158, 158, 160, 160, 179, 179, 196, 196, 250, 250, 318, 318, 342, 342, 381, 381, 398, 398, 432, 432, 461, 461, 857, 857]}, "dispersion_cm-1": {"(ζ, 0, 0)": {"ζ = 0": [-57, -56, -54, -28, 0, 0, 0, 8, 43, 43, 60, 83, 90, 90, 94, 100, 100, 101, 104, 111, 116, 126, 129, 129, 153, 161, 172, 180, 183, 186, 193, 202, 232, 276, 311, 332, 336, 337, 363, 370, 398, 400, 403, 454, 478, 497, 856, 857], "ζ = 1/2*": [-60, -39, -19, -14, 38, 48, 56, 60, 64, 69, 70, 74, 76, 85, 85, 89, 98, 106, 109, 110, 114, 127, 128, 136, 140, 157, 158, 167, 175, 181, 184, 207, 243, 261, 320, 322, 340, 344, 357, 378, 402, 409, 413, 444, 459, 488, 856, 861], "ζ = 1": [-73, -58, -56, -17, 21, 35, 39, 40, 56, 58, 68, 74, 74, 76, 89, 98, 101, 103, 111, 114, 118, 125, 125, 148, 155, 157, 166, 169, 181, 184, 191, 206, 272, 274, 314, 320, 328, 341, 360, 378, 383, 392, 399, 402, 456, 475, 857, 877]}, "(0, ζ, 0)": {"ζ = 0": [-57, -56, -54, -28, 0, 0, 0, 8, 43, 43, 60, 74, 83, 90, 90, 100, 101, 104, 109, 111, 124, 128, 129, 147, 153, 161, 167, 172, 180, 183, 193, 202, 267, 276, 311, 324, 332, 337, 363, 370, 379, 398, 400, 403, 454, 478, 856, 878], "ζ = 1/2*": [-61, -58, -56, -39, -14, 17, 34, 35, 43, 58, 61, 74, 84, 84, 89, 101, 102, 104, 110, 114, 117, 125, 130, 147, 154, 160, 168, 169, 181, 183, 192, 204, 269, 275, 313, 322, 330, 339, 362, 373, 381, 397, 399, 403, 455, 477, 856, 877], "ζ = 1": [-73, -58, -56, -17, 21, 35, 39, 40, 56, 58, 68, 74, 74, 76, 89, 98, 101, 103, 111, 114, 118, 125, 125, 148, 155, 157, 166, 169, 181, 184, 191, 206, 272, 274, 314, 320, 328, 341, 360, 378, 383, 392, 399, 402, 456, 475, 857, 877]}, "(0, 0, ζ)": {"ζ = 0": [-57, -56, -54, -24, 0, 0, 0, 8, 43, 43, 74, 83, 86, 90, 90, 100, 101, 101, 104, 109, 111, 124, 129, 129, 153, 167, 172, 175, 180, 183, 193, 202, 232, 276, 319, 324, 332, 337, 363, 379, 398, 400, 403, 454, 478, 494, 856, 857], "ζ = 1/4*": [-55, -53, -34, -16, -8, 35, 39, 45, 46, 50, 74, 75, 83, 89, 93, 98, 101, 107, 110, 112, 112, 112, 129, 130, 145, 155, 162, 173, 185, 188, 191, 200, 238, 268, 324, 325, 332, 336, 362, 373, 401, 404, 411, 449, 480, 491, 856, 857], "ζ = 1/2": [-50, -50, 13, 13, 48, 48, 55, 55, 58, 58, 61, 61, 86, 86, 98, 98, 103, 103, 111, 111, 120, 120, 124, 124, 142, 142, 158, 158, 190, 190, 195, 195, 252, 252, 330, 330, 331, 331, 365, 365, 404, 404, 432, 432, 485, 485, 856, 856]}}, "density_of_states": {"bin_width_cm-1": 50, "percent_of_modes": [7, 22, 16, 13, 3, 3, 8, 7, 5, 4, 0, 0, 0, 0, 0, 0, 0, 4], "percent_imaginary": 6.5}, "mean_frequency_cm-1": null, "zero_point_energy_meV_per_atom": null, "vibrational_entropy_J_per_K_mol_atoms": null, "isochoric_heat_capacity_J_per_K_mol_atoms": null}, "ground_state": {"method": "r²SCAN", "program": "our DFT code", "energy_above_hull_meV_per_atom": 9, "magnetic_order": "none"}, "notes_on_the_results": {"notes": ["There are imaginary modes at 6 of the 6 wavevectors that were calculated. The lowest calculated mode is 73i cm⁻¹ at the zone-boundary point q = (1, 0, 0) ≡ (0, 1, 0). It has 59% of its kinetic energy on F, 24% on O and 16% on K. O moves furthest. So the crystal would distort at 0 K, unless zero-point motion prevents it. Heat can make such a structure stable, which harmonic phonons can't show.", "The sums over the modes don't count as values, since they need every mode to be real. With every imaginary mode, which is 6.5% of all, taken as a real one of the same size, the sums over the zone give a mean frequency of 211 cm⁻¹, a zero-point energy of 39.2 meV per atom, and at 298 K an entropy of 35.8 and a heat capacity of 22.1 J/(K·mol of atoms). The lowest gap in the spectrum runs from 208 to 232 cm⁻¹."]}, "run_times": {"this_property": ["Our DFT code, r²SCAN single point, 15 runs (16 atoms, 48 k-points): 13 to 23 s each on 4 vCPUs (AMD EPYC), summing to 5.0 min.", "Our DFT code, r²SCAN single point, 47 runs (32 atoms, 24 k-points): 10 to 19 s each on 16 vCPUs (AMD EPYC), summing to 11 min.", "Our DFT code, r²SCAN DFPT permittivity and Born charges with their ground state (16 atoms, 36 k-points, further k-points of its own for the field's response): 12 s on 16 vCPUs (AMD EPYC).", "phonopy, phonon spectrum and thermal properties from given force constants (16 atoms): 10 s on 4 vCPUs (Intel Xeon).", "phonopy, phonon density of states from given force constants (16 atoms): 4 s on 4 vCPUs (Intel Xeon).", "phonopy, phonon dispersion from given force constants (16 atoms): 2 s on 4 vCPUs (Intel Xeon).", "Together these used 3.5 vCPU-hours."]}}